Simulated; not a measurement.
{"formula": "Na2MgZn2Se4", "space_group": "C2/m", "property": "Bader charges", "method": {"name": "r²SCAN, with Bader's analysis of the density", "program": "our DFT code", "known_error": "In our tests on over 100 crystals, our DFT code's and VASP's mean charges of an element differed by 0.01 e in the median, and by about 0.3 e at most, in perchlorates, where our DFT code's match a calculation with all the electrons."}, "notes": ["Sites are numbered by element in the order of the structure's list, and are given only where an element's atoms differ by 0.05 e or more.", "A Bader charge is not an oxidation state: in a salt it's usually smaller, and in an alloy it also counts how the atoms share the space.", "Our own script averages the atoms' charges, and gives any maximum of the density on a bond between two like atoms of a non-metal or metalloid to those atoms.", "The remaining notes are on the crystal's structure and ground state.", "The gap in r²SCAN is typically 20 to 30% too narrow, by our tests."], "values": {"mean_charges_e": {"Na": 0.87, "Mg": 1.68, "Zn": 0.77, "Se": -1.24}, "charges_of_unlike_sites_e": {"Se1": -1.1, "Se2": -1.38}, "mean_basin_volumes_Å3": {"Na": 10.5, "Mg": 6.3, "Zn": 13.7, "Se": 37.4}}, "structure": {"cell": {"a": 15.253, "b": 3.904, "c": 7.556, "beta": 114.66}, "sites": [["Na", "4i", 0.1193, 0, 0.5414], ["Mg", "2a", 0, 0, 0], ["Zn", "4i", 0.3277, 0, 0.0207], ["Se", "4i", 0.2187, 0, 0.2033], ["Se", "4i", 0.4937, 0, 0.2418]], "relaxed_in": "r²SCAN", "starting_structure": "a calculated one from the Alexandria database"}, "ground_state": {"method": "r²SCAN", "program": "our DFT code", "energy_above_hull_meV_per_atom": 46, "magnetic_order": "none"}, "run_times": {"this_property": ["Our DFT code, r²SCAN single point with Bader charges (9 atoms, 200 k-points): 10 s on 4 vCPUs (AMD EPYC)."]}}